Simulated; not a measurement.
{"formula": "SiC", "space_group": "F-43m", "property": "point defect", "of": {"defect": "Gd on C's site"}, "method": {"name": "HSE06 supercell at one k-point, with the atoms relaxed from where r²SCAN left them after a search in PBEsol, and corrected for its size, with r²SCAN's changes of energy in a larger supercell of 144 atoms, with the 4f electrons of Gd held in the core, as many as Gd³⁺ has", "program": "VASP 6.6.1, with our DFT code for the band gap and the permittivities, and pydefect 0.10.1 for the correction", "known_error": "This sort of defect wasn't checked systematically, but donors' levels deeper than 0.1 eV were 0.3 eV from measured ones on average, and anion vacancies' 0.5 eV; any level at which the 4f shell of Gd gains or loses an electron is missing, and so is any charge that needs one; those tests had no larger supercell and no relaxation in the hybrid. This method failed a later check on impurities of many sorts, though it would have passed without the cases in Ge. It missed 11 of 52 measured levels, and we allowed at most a fifth. With each missed one put at a band edge, it was off by 17% of the gap on average, and a guess of mid-gap by 24%. That leaves out 54 more, which it hadn't settled or hadn't been run for. Of the 33 in hosts other than Ge it missed 2, and was off by 9%, against that guess's 24%."}, "notes": ["The remaining notes are on the crystal's structure and ground state.", "The gap in r²SCAN is typically 20 to 30% too narrow, by our tests."], "caution": "Some of these results are doubtful; see the notes after them.", "values": {"host_band_gap_eV": 2.23, "stable_charges": [3, 2, 1, 0], "further_charges_may_be_stable": true, "transition_levels": [{"charges": "+3/+2", "above_valence_band_eV": 1.12, "below_conduction_band_eV": 1.11}, {"charges": "+2/+1", "above_valence_band_eV": 1.6, "below_conduction_band_eV": 0.63}, {"charges": "+1/0", "above_valence_band_eV": null, "below_conduction_band_eV": null}]}, "structure": {"cell": {"a": 4.356}, "sites": [["Si", "4a", 0, 0, 0], ["C", "4c", 0.25, 0.25, 0.25]], "relaxed_in": "r²SCAN", "starting_structure": "a measured one from the Crystallography Open Database"}, "ground_state": {"method": "r²SCAN", "program": "our DFT code", "energy_above_hull_meV_per_atom": 0, "magnetic_order": "none"}, "notes_on_the_results": {"notes": ["Charges from +3 to −1 were calculated, in a supercell of 72 atoms whose images lie 9.7 Å apart. There, at one mean-value k-point, away from Γ, VASP relaxed 17 defect structures with PBEsol, and then, with r²SCAN, the best at each charge that the defect held. A relaxation stops, often at its first step in the second functional, once it is predicted to gain under 4 meV more in the first or 8 meV in the second, and that gain is counted. One that runs out of steps may have up to 50 meV left. The size correction (after Kumagai and Oba) uses a static permittivity of 9.8.", "VASP then relaxed the perfect cell and five of the defect's structures in HSE06, on the same lattice. The perfect cell's atoms hardly moved. The valence-band top is the perfect cell's highest level, moved by r²SCAN's step from its k-point to the true top, and the gap of 2.2 eV is HSE06's by our DFT code.", "A carrier is widely spread in the hybrid. In so small a cell its exchange with itself and the size correction then make its level too deep, so that isn't settled.", "With r²SCAN, VASP also relaxed the states that are stable or nearly so in a larger supercell, of 144 atoms whose images lie 12.7 Å apart, and corrected them likewise. That changed their energies by +0.50 eV at +3, +0.52 eV at +2, +0.49 eV at +1 and +0.11 eV at 0. HSE06 wasn't run in that cell, and its energies at those charges are given the same changes. A still larger cell might move a level by up to as much again, either way.", "As the Fermi level rises through the gap, the defect's charge goes from +3 to +2, then +1, then 0. (+3/+2) lies 1.12 eV above the valence-band top and 1.11 eV below the conduction-band bottom. (+2/+1) lies 1.60 eV above the valence-band top and 0.63 eV below the conduction-band bottom. (+1/0) isn't settled, and came out 1.84 eV above the valence-band top and 0.39 eV below the conduction-band bottom. No negative state was found to be stable in the gap (though the crossing (0/−1) lies only 0.34 eV inside the conduction band).", "Counting from the valence-band top, the study from r²SCAN's energies, in the same gap, has (+3/+2) at 1.12 eV; (+2/+1) at 1.74 eV; (+1/0) at 1.91 eV.", "At a charge of 0, with one unpaired electron and 59% of the atoms' spin on two Si and one Gd, it has 5 C at 2.44 to 2.81 Å and 5 Si at 2.49 to 2.77 Å, where C had 4 Si at 1.89 Å, and lies 0.9 Å off the site, and 2 Si atoms have moved 0.9 to 1.0 Å away from the defect's site. At a charge of +1, it has 5 C at 2.45 to 2.82 Å and 5 Si at 2.49 to 2.79 Å, where C had 4 Si at 1.89 Å, and lies 0.9 Å off the site, and 2 Si atoms have moved 0.9 to 1.0 Å away from the defect's site. At a charge of +2, with one unpaired electron and 44% of the atoms' spin on one Gd, it has 6 Si at 2.48 to 2.91 Å and 4 C at 2.51 to 2.60 Å, where C had 4 Si at 1.89 Å, and lies 0.9 Å off the site, and 2 Si atoms have moved 1.0 Å away from the defect's site. At a charge of +3, it has 6 Si at 2.46 to 2.83 Å and 4 C at 2.51 Å, where C had 4 Si at 1.89 Å, and lies 1.0 Å off the site, and 2 Si atoms have moved 1.0 Å away from the defect's site.", "At a charge of −1 it can rearrange, but the best such structure that was found misses being stable by 0.34 eV where it comes nearest: it has 3 C at 2.42 to 2.64 Å and 5 Si at 2.47 to 2.80 Å, where C had 4 Si at 1.89 Å, and lies 0.9 Å off the site, and 2 Si atoms have moved 0.9 Å away from the defect's site.", "The defect's own relaxation in HSE06 gained 0.03 eV at +3, 0.02 eV at +2, 0.03 eV at +1, 0.01 eV at 0 and 0.15 eV at −1. At a charge of 0 a carrier has a wide orbital, which in so small a cell gains up to 0.18 eV too much by exchange with itself, so it may be bound that much less.", "The 4f electrons of Gd are held in the core, so any band edge, level or trapping that they would bring is left out. Not every starting structure settled in the search for a distortion that traps an electron at a charge of +1, so a lower state at a charge of 0 may have been missed.", "No charge more positive than +3 was calculated, though it may reach one, so a level may be missing. Only the nearest neighbours are listed, so longer bonds may be left out.", "The functionals r²SCAN, HSE06 and DD-RSH-CAM agree that this defect can turn positive (a donor level), and that it is stable at a charge of +3, +2, +1 and 0. A level counts here however deep it is, and needn't dope the crystal. Further charges may be stable in each. Of the levels that can be compared, (+2/+1) differs most: r²SCAN, HSE06 and DD-RSH-CAM put it 78%, 72% and 70% of the way up their gaps, and differ by 8% of the gap. Levels that aren't settled in HSE06 or DD-RSH-CAM are left out of this comparison, and the functionals may differ more on those. These results aren't independent: each hybrid starts from r²SCAN's structures and spins and tries no other charge, and r²SCAN takes HSE06's band edges.", "Across a series of dopants on C's site in this crystal, r²SCAN, HSE06 and DD-RSH-CAM only partly agree on the trend of the levels that all three give as values. Among 7 dopants, 14 pairs of those levels have the same charges and lie at least 5% of the gap apart in some functional, and all three put 10 of these pairs in the same order. That leaves out any level that one of them doesn't settle, on which they may agree less. On whether a dopant can turn positive, negative, both or neither anywhere in the gap, they agree for 7 of the 7 whose stable charges all three give."]}, "run_times": {"this_property": ["Our DFT code, r²SCAN single point (2 atoms, 432 k-points): 3 s on 4 vCPUs (AMD EPYC).", "Our DFT code, HSE06 single point with band energies (2 atoms, 432 k-points, bands at 1 k-point): 4 s on 16 vCPUs (AMD EPYC).", "Our DFT code, r²SCAN single point with band energies (2 atoms, 10×10×10 k-mesh, bands at 4 k-points): 3 s on 4 vCPUs (AMD EPYC).", "Our DFT code, r²SCAN DFPT Γ-point phonons, permittivity and Born charges with their ground state (2 atoms, 432 k-points, further k-points of its own for the field's response): 5 s on 4 vCPUs (AMD EPYC).", "pydefect, finite-size charge corrections, 27 runs: 2 to 3 s each on 4 vCPUs (AMD EPYC), summing to 67 s.", "Its runs, timed or not, include those on the perfect crystal, and the semilocal search for the defect's structures."]}}